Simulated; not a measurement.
{"formula": "CrPd4PtP", "space_group": "P4/mmm", "property": "magnetic moments under pressure", "method": {"name": "r²SCAN, from cells of slightly less and more volume with the shape and atoms relaxed, at 0 K", "program": "dft", "known_error": "In our tests of r²SCAN on three strongly magnetic metals, the net moment's fall with pressure was within 12% of the measured one in two of them, but three times too small in YFe₂, and in 29 crystals whose d ln m/d ln V was 1 or more, another meta-GGA found no magnetic order in half, and typically differed by a factor of two in the rest."}, "notes": ["The values leave out spin–orbit coupling.", "The remaining notes are on the crystal's structure and ground state.", "r²SCAN puts the magnetic metals Cr, Fe and Co too low in energy beside many of their compounds, so one that has been made can seem unstable, most of all where that element is among its competing phases.", "r²SCAN can give a metal moments that are too large, or that the real one lacks, and can choose the wrong order."], "structure": {"cell": {"a": 3.889, "c": 6.898}, "sites": [["Cr", "1a", 0, 0, 0], ["Pd", "4i", 0, 0.5, 0.2947], ["Pt", "1c", 0.5, 0.5, 0], ["P", "1d", 0.5, 0.5, 0.5]], "relaxed_in": "r²SCAN", "starting_structure": "a calculated one from the Open Quantum Materials Database"}, "values": {"log_moment_slope_with_log_volume": 0.43, "hydrostatic_bulk_modulus_GPa": 184}, "ground_state": {"method": "r²SCAN", "program": "dft", "energy_above_hull_meV_per_atom": 31, "magnetic_order": "ferromagnetic"}, "notes_on_the_results": {"notes": ["With 2% less and more volume (steps of 0.02 in ln V), and the shape and atoms relaxed, in the same magnetic order, the pressure changes by +3.88 and −3.48 GPa, which is a bulk modulus of 184 GPa. Each 1% of volume changes a by 0.32% and c by 0.35%.", "The integral of the spin density's size, which is 0.59 μB per atom, changes by −0.84% when squeezed and by +0.87% when stretched, so d ln m/d ln V is 0.43. The net moment changes by −0.020 and +0.025 μB per formula unit."]}, "run_times": {"this_property": ["r²SCAN relaxation in a fixed cell, 5 runs (7 atoms, 810 k-points, spin-polarised): from 9 s (2 steps) to 24 s (3 steps) on 16 vCPUs, summing to 80 s."]}}